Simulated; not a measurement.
{"formula": "Gd4MgRh", "space_group": "F-43m", "property": "surface energy and work function", "of": {"face": "(1 1 1)", "terminations": ["3 Gd, with Mg at 0.67 Å beneath it as cut", "3 Gd, with Mg3Rh at 0.12 Å beneath it as cut"]}, "method": {"name": "r²SCAN on a slab", "program": "dft", "known_error": "In our r²SCAN tests on four faces of Fe and Ni, work functions were 0.25 to 1.0 eV too low, and Fe's mean surface energy matched measurement; other magnets' are untested."}, "notes": ["The slab was started in the crystal's magnetic order, and no other was tried at the face.", "The surface stress is rough: in our test on one face of a metal, it went from 0.8 to 1.9 N/m with the mesh and the thickness.", "The moments are sizes, for each element's outermost atoms, however deep those lie. Each is within a sphere whose radius is about 0.4 of its atom's shortest bond, so a change in that bond at the face changes the value by that alone.", "The cut breaks 18.0 Gd–Gd (3.54 to 3.74 Å), 10.8 Gd–Mg (3.55 to 3.58 Å), 7.2 Gd–Rh (2.83 to 3.55 Å) and 3.6 Mg–Mg (3.08 to 3.11 Å) bonds per nm², for the two new faces together.", "The slab's two sides differ, so its energy and stress are their means, and any pair of numbers is in the order of the terminations.", "The slab is bare and stoichiometric. A learned potential (PET-OMat, with Tb for Gd) chose its cut and starting positions, from which r²SCAN relaxed it, with its middle held. A reconstruction may have been missed, and no other thickness was tried.", "The remaining notes are on the crystal's structure and ground state.", "r²SCAN can choose the wrong magnetic order in a metal."], "caution": "The crystal's structure or ground state is in some doubt; see the notes after the results.", "structure": {"cell": {"a": 13.855}, "sites": [["Gd", "16e", 0.0959, 0.0959, 0.0959], ["Gd", "24f", 0.3133, 0, 0], ["Gd", "24g", 0.5621, 0.25, 0.25], ["Mg", "16e", 0.329, 0.329, 0.329], ["Rh", "16e", 0.8914, 0.8914, 0.8914]], "relaxed_in": "r²SCAN", "starting_structure": "a calculated one from the Materials Project", "slab": {"atoms": 48, "thickness_A": 16.0, "surface_cell": {"a": 9.78, "b": 9.81, "gamma": 119.9}}}, "values": {"mean_surface_energy_J_per_m2": 0.99, "work_function_eV": [2.95, 3.4], "mean_tensile_surface_stress_averaged_over_directions_N_per_m": 0.9, "outer_atoms_move_out_from_slab_middle_A": [{"Gd": -0.06}, {"Gd": -0.06}], "moment_within_spheres_of_topmost_atoms_μB": [{"Gd": 7.18}, {"Gd": 7.51}], "their_moment_within_spheres_in_the_crystal_μB": [{"Gd": 7.13}, {"Gd": 7.46}]}, "ground_state": {"method": "r²SCAN", "program": "dft", "energy_above_hull_meV_per_atom": 0, "magnetic_order": "ferrimagnetic", "kind_of_order_is_decided_in_this_method": false}, "notes_on_the_results": {"notes": ["The remaining notes are on the crystal's structure and ground state.", "The magnetic order is undecided, since the lowest states are too close to rank with confidence.", "In its magnetic order, a distortion strains the crystal by up to 0.4% and shifts atoms by up to 0.05 Å, which is averaged out in the structure that is given."]}, "run_times": {"this_property": ["The learned potential PET-OMat, first guess at the structure, which DFT may not use (24 atoms): 8 s on 4 vCPUs (AMD EPYC).", "The learned potential PET-OMat, screening and relaxations of candidate slabs, 3 runs (at most 96 atoms): from 58 s (1 face) to 2.6 min (8 faces) on 16 vCPUs (AMD EPYC), summing to 5.5 min.", "r²SCAN relaxation in a fixed cell, 3 runs (48 atoms, 16 k-points, spin-polarised, cell with vacuum): from 12 min (7 steps) to 22 min (6 steps) on 16 vCPUs (Intel Xeon), summing to 53 min.", "r²SCAN relaxation in a fixed cell (72 atoms, 12 k-points, spin-polarised, cell with vacuum, 6 steps): 12 min on 32 vCPUs (Intel Xeon).", "r²SCAN single point, 5 runs (spin-polarised): from 13 min to 16 min (both of those: 48 atoms, 36 k-points, cell with vacuum) on 16 vCPUs (Intel Xeon), summing to 73 min.", "r²SCAN single point, 2 runs (spin-polarised): 8.5 min (72 atoms, 24 k-points, cell with vacuum) and 12 min (24 atoms, 336 k-points) on 32 vCPUs.", "Together these used 52 vCPU-hours.", "These runs were for 4 cuts of its faces together."]}}